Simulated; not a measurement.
{"formula": "AuTeI", "space_group": "P2_1/c", "property": "the gap and the moments in a hybrid functional", "method": {"name": "a hybrid functional, starting from the crystal as relaxed in r²SCAN+rVV10", "program": "dft", "settings": {"hybrid": "r2SCANh"}, "run_in": "r²SCANh", "as_run": ["The DFT code calculated the crystal as relaxed in r²SCAN+rVV10, with no atom moved, in r²SCANh, which has 10% exact exchange at every range, with the rest of exchange and correlation from r²SCAN."], "in_general": "Bands and any moments are made self-consistent in the hybrid from the ground state's magnetic order, with atoms held and without spin–orbit coupling. The less a crystal screens, the more exact exchange it needs. In our tests against 125 nonmagnetic solids' measured gaps, HSE06 was mostly nearer where PBE0 gave under 5 eV, which averaged 0.5 too wide. PBE0 was nearer above. Beyond 6.5 eV both fell short. The DFT code gives the levels and the moments, and our own scripts find the band edges among them.", "caveats": ["Spin–orbit coupling, which is left out, may narrow this gap. In our tests on 207 iodides, pooled over methods from PBE and r²SCAN to hybrids and G₀W₀, it took 0.2 eV off the gap in the median, and up to 0.5."]}, "notes": ["The DFT code calculated the crystal as relaxed in r²SCAN+rVV10, with no atom moved, in r²SCANh, which has 10% exact exchange at every range, with the rest of exchange and correlation from r²SCAN."], "structure": {"cell": {"a": 7.282, "b": 7.672, "c": 7.309, "beta": 105.5}, "sites": [["Au", "4e", 0.0312, 0.1372, 0.2663], ["Te", "4e", 0.1764, 0.634, 0.9862], ["I", "4e", 0.3214, 0.0899, 0.1063]], "relaxed_in": "r²SCAN+rVV10", "starting_structure": "a measured one from the Crystallography Open Database"}, "values": {"band_gap_by_r²SCANh_in_eV": 1.47}, "notes_on_the_results": {"notes": ["Band gap (r²SCANh): 1.47 eV, indirect, from a point near k = (0.17, 0, 0.17) to a point near k = (0, 0.4, 0). The least direct gap is 1.53 eV, at a point near k = (0.03, 0.39, 0.08). Spin–orbit coupling, which is left out, may narrow this gap. In our tests on 207 iodides, pooled over methods from PBE and r²SCAN to hybrids and G₀W₀, it took 0.2 eV off the gap in the median, and up to 0.5. r²SCAN+rVV10's own gap is 1.05 eV, and its least direct gap is 1.12 eV. Here k is in the reciprocal axes of the conventional cell."]}, "run_times": {"this_calculation": ["r²SCANh single point with band energies (12 atoms, 40 k-points, bands at 10 k-points): 36 s on 32 vCPUs (AMD EPYC)."]}}